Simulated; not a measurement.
{"formula": "Mg2Pt5In", "space_group": "Pbam", "property": "electric field gradients and quadrupole couplings", "method": {"name": "r²SCAN", "program": "dft", "known_error": "These runs use's own PAW data, which differ from the ground state's."}, "notes": ["The gradients are for atoms at rest. Vzz is the tensor's principal value of largest size. A coupling is the size of eQVzz/h, for the isotope's tabulated quadrupole moment Q (Stone, IAEA, INDC(NDS)-0833, 2021). A site's number counts its element's sites in the structure's order.", "Spin–orbit coupling is left out, which can move the gradients at and beside Pt and In. In our tests it moved some heavy elements' by next to nothing, and Bi's in Bi₂Se₃ by over half."], "caution": "Some of these results are doubtful; see the notes after them.", "structure": {"cell": {"a": 5.596, "b": 11.133, "c": 4.059}, "sites": [["Mg", "4g", 0.2109, 0.1375, 0], ["Pt", "2b", 0, 0, 0.5], ["Pt", "4g", 0.2304, 0.3813, 0], ["Pt", "4h", 0.0302, 0.7476, 0.5], ["In", "2d", 0, 0.5, 0.5]], "relaxed_in": "r²SCAN", "starting_structure": "a calculated one from the Alexandria database"}, "values": {"sites": {"Mg": {"Vzz_1e21_V_per_m2": -0.44, "asymmetry": 0.7, "isotope": "25Mg", "quadrupole_coupling_size_MHz": 2.14, "highest_NQR_line_MHz": 0.594}, "Pt1": {"Vzz_1e21_V_per_m2": 12.7, "asymmetry": 0.42, "Vzz_axis": "at 31° to its shortest bond (to In)"}, "Pt2": {"Vzz_1e21_V_per_m2": 10.1, "asymmetry": 0.75, "Vzz_axis": "at 45° to its shortest bond (to Mg)"}, "Pt3": {"Vzz_1e21_V_per_m2": -8.22, "asymmetry": 0.09, "Vzz_axis": "at 77° to its shortest bond (to Mg)"}, "In": {"Vzz_1e21_V_per_m2": -5.73, "asymmetry": 0.93, "isotope": "115In", "quadrupole_coupling_size_MHz": 107, "highest_NQR_line_MHz": 16.5}}}, "ground_state": {"method": "r²SCAN", "program": "dft", "energy_above_hull_meV_per_atom": 0, "magnetic_order": "none"}, "notes_on_the_results": {"notes": ["By Löwdin's projections in the DFT code, Pt1's d orbitals hold 9.20 electrons, and dxy + dx²−y² − (dxz + dyz)/2 − dz² is −0.08, with z along the axis of Vzz; Pt2's d orbitals hold 9.20 electrons, and dxy + dx²−y² − (dxz + dyz)/2 − dz² is −0.06, with z along the axis of Vzz; Pt3's d orbitals hold 9.20 electrons, and dxy + dx²−y² − (dxz + dyz)/2 − dz² is +0.10, with z along the axis of Vzz. These counts move charge from anions to cations, so they compare only between sites with like neighbours, and to about 0.03 electron. A positive imbalance makes Vzz more positive, but uneven p orbitals, which aren't counted, often outweigh it.", "The gradient at Pt1, Pt2 and Pt3 is what is left of large parts that cancel.", "At Mg and In, a coarser mesh of k-points may change the gradient by up to a quarter, or by 0.04 × 10²¹ V/m² where it is small.", "We haven't compared a gradient at Pt1, Pt2 and Pt3 with measurement, so the known error doesn't cover it.", "Where the asymmetry is near 1, Vzz's sign and axis say little."]}, "run_times": {"this_property": ["r²SCAN single point with electric field gradients (16 atoms, 704 k-points): 2.9 min on 4 vCPUs (Intel Xeon).", "r²SCAN single point with electric field gradients on a coarser k-mesh as a check (16 atoms, 378 k-points): 58 s on 4 vCPUs (Intel Xeon).", "r²SCAN single point (16 atoms, 378 k-points): 22 s on 16 vCPUs (AMD EPYC).", "Together these used 21 vCPU-minutes."]}}